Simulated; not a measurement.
{"formula": "V2IrB2", "space_group": "Pnnm", "property": "vacancy", "of": {"defect": "V vacancy", "site": ["V", "4g", 0.3153, 0.8677, 0], "charge": 0}, "method": {"name": "r²SCAN supercell, relaxed in a fixed cell", "program": "dft", "known_error": "In 25 pure metals the vacancy's energy was 0.3 eV from the measured one on average and up to 1.1 eV off; no alloy or metallic compound was checked, and of magnetic compounds only two oxides, whose O vacancies were 0.3 and 0.9 eV too high."}, "notes": ["It is in a supercell of 80 atoms that repeats every 9.4 Å.", "In the compound the chemical potential of V is at most its element's, and wherever it is lower, the vacancy costs less by as much.", "An element's sites are numbered in the order in which the structure lists them.", "The values leave out spin–orbit coupling."], "values": {"formation_energy_with_its_atom_put_in_its_element_eV": 3.04, "the_same_with_no_atom_moved_eV": 3.36, "element_as": "bcc V (space group Im-3m)", "change_of_net_moment_muB": 0.0}, "structure": {"cell": {"a": 7.134, "b": 9.226, "c": 3.074}, "sites": [["V", "4g", 0.0737, 0.1397, 0], ["V", "4g", 0.3153, 0.8677, 0], ["Ir", "4g", 0.1274, 0.6043, 0], ["B", "4g", 0.3755, 0.2678, 0], ["B", "4g", 0.3854, 0.4604, 0]], "relaxed_in": "r²SCAN", "starting_structure": "a calculated one from the Materials Project"}, "ground_state": {"method": "r²SCAN", "program": "dft", "energy_above_hull_meV_per_atom": 50, "magnetic_order": "none"}, "notes_on_the_results": {"notes": ["Of the sites that DFT relaxed, the cheapest is V2.", "Relaxing moves the nearest atoms: 5 B by between 0.15 Å inwards and 0.15 Å outwards.", "The vacancy is set against the supercell relaxed without it, which lies 0.05 eV under the undistorted crystal. A learned potential (PET-OMat) gave DFT its first guesses. It finds the crystal itself ready to distort, as DFT does, so it didn't look for other minima, and one may be lower. Also relaxed: V1, 0.14 eV higher (its largest move is Ir's 0.19 Å)."]}, "run_times": {"this_property": ["The learned potential PET-OMat, relaxations of a supercell with a vacancy (79 atoms, 2 defect positions): 54 s on 16 vCPUs (AMD EPYC).", "r²SCAN relaxation in a fixed cell, 3 runs (3×3×3 k-mesh): from 87 s (80 atoms, 6 steps) to 3.0 min (79 atoms, 7 steps) on 16 vCPUs (Intel Xeon), summing to 6.2 min.", "r²SCAN single point, 10 runs: from 23 s (20 atoms, 768 k-points) to 5.3 min (79 atoms, 192 k-points) on 16 vCPUs, summing to 25 min.", "r²SCAN single point (20 atoms, 108 k-points): 21 s on 4 vCPUs (Intel Xeon).", "Together these used 8.7 vCPU-hours.", "Its runs, timed or not, include those on the perfect crystal, but not any shared ones behind its element's energy."]}}